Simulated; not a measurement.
{"formula": "Rb2WBr4Cl2", "space_group": "C2/m", "property": "electric field gradients and quadrupole couplings", "method": {"name": "r²SCAN+U+rVV10 (U = 3 eV on W)", "program": "dft", "known_error": "In our tests on 74 crystals, none a known magnet or with a U, 83 quadrupole couplings lay typically 10% from the measured ones, but small ones can be far off, and in four salts with nearly degenerate d orbitals Fe's Mössbauer splittings were mostly 1.6 to 3 times too large."}, "notes": ["The gradients are for atoms at rest. Vzz is the tensor's principal value of largest size. A coupling is the size of eQVzz/h, for the isotope's tabulated quadrupole moment Q (Stone, IAEA, INDC(NDS)-0833, 2021).", "Spin–orbit coupling is left out, which can move the gradients at and beside W. In our tests it moved some heavy elements' by next to nothing, and Bi's in Bi₂Se₃ by over half.", "We haven't compared a gradient at W with measurement, so the known error doesn't cover it.", "The gradients are those of the magnetic state, whose order, uneven filling of the orbitals or slight distortion can give a site a gradient or an asymmetry that the structure's symmetry forbids. Where it makes a site's atoms differ, the largest is given. An NQR line leaves out the hyperfine field of that order, which would split it.", "The remaining notes are on the crystal's structure and ground state.", "The magnetic orders were compared without spin–orbit coupling, which is strong on W, and can change which is lowest.", "r²SCAN+U+rVV10 can choose the wrong magnetic order, or give one to a crystal that really has none."], "caution": "The crystal's structure or ground state is in some doubt; see the notes after the results.", "values": {"sites": {"Rb": {"Vzz_1e21_V_per_m2": 0.74, "asymmetry": 0.77, "isotope": "87Rb", "quadrupole_coupling_size_MHz": 2.38, "highest_NQR_line_MHz": 1.3}, "W": {"Vzz_1e21_V_per_m2": 25.2, "asymmetry": 0.71}, "Br": {"Vzz_1e21_V_per_m2": 28.6, "asymmetry": 0.18, "isotope": "79Br", "quadrupole_coupling_size_MHz": 213, "highest_NQR_line_MHz": 107}, "Cl": {"Vzz_1e21_V_per_m2": 11.1, "asymmetry": 0.47, "Vzz_axis": "towards a neighbouring W", "isotope": "35Cl", "quadrupole_coupling_size_MHz": 22.0, "highest_NQR_line_MHz": 11.4}}}, "structure": {"cell": {"a": 12.403, "b": 7.314, "c": 6.109, "beta": 97.67}, "sites": [["Rb", "4i", 0.3458, 0, 0.2283], ["W", "2a", 0, 0, 0], ["Br", "8j", 0.0976, 0.2484, 0.2501], ["Cl", "4i", 0.1466, 0, 0.789]], "relaxed_in": "r²SCAN+U+rVV10 (U = 3 eV on W)", "starting_structure": "a calculated one from the Alexandria database"}, "ground_state": {"method": "r²SCAN+U+rVV10", "program": "dft", "energy_above_hull_meV_per_atom": 24, "magnetic_order": "antiferromagnetic"}, "notes_on_the_results": {"notes": ["By Löwdin's projections, Cl's p orbital along the axis of Vzz holds 1.69 electrons, and the two across it 1.89 each on average. These counts move charge from anions to cations, so they compare only between sites with like neighbours, and to about 0.03 electron. In our tests an imbalance of under 0.2 electron followed the gradient poorly.", "The remaining notes are on the crystal's structure and ground state.", "The electrons with a U may settle in several states, and this is the lowest that a search found in this cell.", "The gap in r²SCAN+U+rVV10 may be too narrow, but a U on Mo or W can also open a gap in a crystal that is really a metal."]}, "run_times": {"this_property": ["r²SCAN+U+rVV10 single point with electric field gradients (18 atoms, 108 k-points, spin-polarised): 24 s on 16 vCPUs (AMD EPYC).", "r²SCAN+U+rVV10 single point (18 atoms, 108 k-points, spin-polarised): 60 s on 16 vCPUs (Intel Xeon).", "Together these used 22 vCPU-minutes."]}}